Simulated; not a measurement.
{"formula": "Ti6VTe2", "space_group": "P-62m", "property": "orbital make-up of the electronic states", "method": {"name": "r²SCAN, with Löwdin's projections of the states", "program": "our DFT code", "known_error": "In our tests on 61 crystals, our DFT code and VASP agreed within 0.05 eV on a centre and 1 point on a share nine times in ten, but another choice of orbitals often changes a share by 10 to 60% of itself, and typically moves a centre by 0.1 eV, or by 0.3 for an early metal's d and 0.7 for a metal's p."}, "notes": ["Our DFT code projects the states on free atoms' orbitals, made orthogonal by Löwdin's method, and our own script averages over energy, so counts and shares are approximate.", "A shell's centre is the mean energy of the middle 80% of its filled states, over all its element's atoms, and its marks are the means around their 10% and 90% points. Its count includes its share of the bonds, so a formally empty shell has one too.", "Energies are from the Fermi level, and states are counted down to −17 eV. A shell may have gaps between its marks, so its centre is a mean and needn't be a level. Weight in a distant band can pull a mark far out, and the centre too.", "Densities of states are of both spins, and are converged to about 5%, except beside narrow peaks and in dips. Those at the Fermi level are averaged over about 0.1 eV, so beside a steep edge they take in its tail.", "The rest of the states lies in shells that aren't named, such as most elements' outer s, or in no orbital, as between the atoms. Most metals' empty p shells aren't projected on, so their neighbours' counts and shares take in part of that weight.", "These states are calculated without spin–orbit coupling, which would split Te 5p.", "The remaining notes are on the crystal's structure and ground state.", "r²SCAN can give a metal moments that are too large, or that the real one lacks, and can choose the wrong order."], "caution": "The crystal's structure or ground state is in some doubt; see the notes after the results.", "values": {"filled_shells": {"Ti 3d": {"electrons_per_atom": 3.0, "centre_eV": -1.46, "lower_mark_eV": -4.3, "upper_mark_eV": -0.3}, "V 3d": {"electrons_per_atom": 4.0, "centre_eV": -1.52, "lower_mark_eV": -2.3, "upper_mark_eV": -0.4}, "Te 5s": {"electrons_per_atom": 1.6, "centre_eV": -13.33, "lower_mark_eV": -13.9, "upper_mark_eV": -10.9}, "Te 5p": {"electrons_per_atom": 4.4, "centre_eV": -5.25, "lower_mark_eV": -6.7, "upper_mark_eV": -2.8}}, "states_at_the_fermi_level_per_eV_per_atom": 0.59, "mean_states_per_eV_per_atom_in_ranges_from_the_fermi_level": {"−1.5 to 0 eV": 0.98, "−0.3 to 0 eV": 0.79, "0 to 0.3 eV": 0.87, "0 to 1.5 eV": 1.26}, "shares_at_the_fermi_level_percent": {"Ti 3d": 82, "V 3d": 10, "Te 5p": 1, "the rest": 6}, "states_at_the_fermi_level_per_eV_per_atom_of_its_element": {"Ti 3d": 0.73, "V 3d": 0.55, "Te 5s": 0.004, "Te 5p": 0.038}}, "structure": {"cell": {"a": 7.273, "c": 3.535}, "sites": [["Ti", "3f", 0.3953, 0, 0], ["Ti", "3g", 0.7548, 0, 0.5], ["V", "1a", 0, 0, 0], ["Te", "2d", "1/3", "2/3", 0.5]], "relaxed_in": "r²SCAN", "starting_structure": "a calculated one from the Alexandria database"}, "ground_state": {"method": "r²SCAN", "program": "our DFT code", "energy_above_hull_meV_per_atom": 67, "magnetic_order": "ferromagnetic", "kind_of_order_is_decided_in_this_method": false}, "notes_on_the_results": {"notes": ["Within 1.5 eV of the Fermi level the density of states, per eV and atom and averaged over about 0.1 eV, is highest (1.80) at +1.15 eV. Within 1.5 eV of the Fermi level it is lowest (0.59) at the Fermi level.", "The remaining notes are on the crystal's structure and ground state.", "The magnetic order is undecided, since the lowest states are too close to rank with confidence."]}, "run_times": {"this_property": ["Our DFT code, r²SCAN single point with density of states (9 atoms, 360 k-points, 2,299-point k-mesh for the density of states, spin-polarised): 50 s on 16 vCPUs (AMD EPYC)."]}}